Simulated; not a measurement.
{"formula": "ZnGaAsS", "space_group": "R3m", "property": "orbital make-up of the electronic states", "method": {"name": "r²SCAN, with Löwdin's projections of the states", "program": "our DFT code", "known_error": "In our tests on 61 crystals, our DFT code and VASP agreed within 0.05 eV on a centre and 1 point on a share nine times in ten, but another choice of orbitals often changes a share by 10 to 60% of itself, and typically moves a centre by 0.1 eV, or by 0.3 for an early metal's d and 0.7 for a metal's p."}, "notes": ["Our DFT code projects the states on free atoms' orbitals, made orthogonal by Löwdin's method, and our own script averages over energy, so counts and shares are approximate.", "A shell's centre is the mean energy of the middle 80% of its filled states, over all its element's atoms, and its marks are the means around their 10% and 90% points. Its count includes its share of the bonds, so a formally empty shell has one too.", "In our tests against measurement (in arXiv:1505.05245 and arXiv:2007.11150), r²SCAN put the d states of Zn and Cd 1.6 to 3.2 eV too high.", "Energies are from the valence-band top, and states are counted down to −17 eV. A shell may have gaps between its marks, so its centre is a mean and needn't be a level. Weight in a distant band can pull a mark far out, and the centre too.", "The shares of the highest filled and the lowest empty state are means over any states that are degenerate with them. Those within 0.3 eV can differ, since a flatter band nearby can outweigh that state.", "The remaining notes are on the crystal's structure and ground state.", "The gap in r²SCAN is typically 20 to 30% too narrow, by our tests."], "caution": "Some of these results are doubtful; see the notes after them.", "structure": {"cell": {"a": 3.922, "c": 19.163}, "sites": [["Zn", "3a", 0, 0, 0], ["Ga", "3a", 0, 0, 0.4974], ["As", "3a", 0, 0, 0.8732], ["S", "3a", 0, 0, 0.3748]], "relaxed_in": "r²SCAN", "starting_structure": "a calculated one, made by putting other elements into a structure from the Materials Project or the Crystallography Open Database and relaxing it with the learned potential PET-OMat"}, "values": {"filled_shells": {"Zn 3d": {"electrons_per_atom": 10.0, "centre_eV": -7.09, "lower_mark_eV": -7.3, "upper_mark_eV": -6.5}, "Ga 4s": {"electrons_per_atom": 1.0, "centre_eV": -7.24, "lower_mark_eV": -12.5, "upper_mark_eV": -3.5}, "Ga 4p": {"electrons_per_atom": 1.8, "centre_eV": null, "lower_mark_eV": null, "upper_mark_eV": -1.3}, "As 4s": {"electrons_per_atom": 1.5, "centre_eV": -10.76, "lower_mark_eV": -12.3, "upper_mark_eV": -6.0}, "As 4p": {"electrons_per_atom": 3.9, "centre_eV": -2.68, "lower_mark_eV": -6.3, "upper_mark_eV": -0.9}, "S 3p": {"electrons_per_atom": 5.0, "centre_eV": -3.7, "lower_mark_eV": -6.6, "upper_mark_eV": -1.7}}, "shares_within_0.3_eV_of_the_valence_band_top_percent": {"As 4p": 73, "Ga 4p": 17, "S 3p": 7, "Zn 3d": 1, "the rest": 2}, "shares_within_0.3_eV_of_the_conduction_band_bottom_percent": {"Ga 4s": 11, "As 4s": 10, "Ga 4p": 5, "S 3p": 4, "As 4p": 3, "the rest": 68}, "shares_of_the_highest_filled_state_percent": {"As 4p": 74, "Ga 4p": 15, "S 3p": 8, "Zn 3d": 1, "the rest": 2}, "shares_of_the_lowest_empty_state_percent": {"Ga 4s": 16, "As 4s": 15, "Ga 4p": 2, "the rest": 67}}, "ground_state": {"method": "r²SCAN", "program": "our DFT code", "energy_above_hull_meV_per_atom": 40, "magnetic_order": "none"}, "notes_on_the_results": {"notes": ["Part of Ga 4p lies far down, among the s bands, which pull its lower mark down to −12.2 eV, and can pull its centre too, which comes out at −5.14 eV, so neither is given as a value.", "The rest of the states lies in shells that aren't named, such as most elements' outer s, or in no orbital, as between the atoms. At the conduction-band bottom it is so large that the named shells are a poor description. Most metals' empty p shells aren't projected on, so their neighbours' counts and shares take in part of that weight."]}, "run_times": {"this_property": ["Our DFT code, r²SCAN single point with density of states (4 atoms, 8×8×8 k-mesh, 17×17×17 k-mesh for the density of states): 25 s on 4 vCPUs (AMD EPYC)."]}}